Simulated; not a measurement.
{"formula": "C", "space_group": "R-3m", "property": "Seebeck coefficient against doping and temperature", "of": {"carriers": "electrons"}, "method": {"name": "Boltzmann equation at a constant relaxation time, on HSE06's bands with spin–orbit coupling, as our own script fitted them to its levels and r²SCAN's", "program": "The DFT code and BoltzTraP2 26.3.1", "known_error": "In our tests on five undoped semimetals at 300 K, it had the wrong sign in two, and missed the measured coefficients by 8 to 79 μV/K, while it gave another, Fe₂VAl, a false gap of about 1 eV. In our tests on 16 doped crystals with gaps under 1 eV in r²SCAN, it missed 66 measured coefficients by 20 μV/K in the median, and nine in ten by under 70."}, "notes": ["BoltzTraP2 interpolated the bands from 438 k-points that symmetry leaves distinct, and misses further points near the edges by about 16 meV.", "Each mass is that of one parabolic band with as many electrons and the same conductivity or Seebeck coefficient. Those are of the electrons alone, and count the undoped crystal's own among them.", "While one sign of carrier conducts, the coefficient depends on how the relaxation time changes with energy, and not on its length. The second set of values has scattering in proportion to the density of states, which in doped crystals missed measurements by more, nearly always falling short, and sometimes had the wrong sign.", "The highest power factor is sought among the dopings of 10¹⁷ to 10²¹ per cm³ that give the coefficient the carriers' own sign, and leave the Fermi level within 0.5 eV of the gap.", "Doping only moves the Fermi level in the static crystal's bands, which is crude at 10²¹ per cm³. Phonon drag and polarons are left out, and whether the crystal can be so doped or so heated isn't calculated."], "caution": "Some of these results are doubtful; see the notes after them.", "structure": {"cell": {"a": 2.455, "c": 10.049}, "sites": [["C", "6c", 0, 0, 0.1667]], "relaxed_in": "r²SCAN+rVV10", "starting_structure": "a measured one from the Crystallography Open Database"}, "values": {"seebeck_coefficient_microvolt_per_K": null}, "ground_state": {"method": "r²SCAN+rVV10", "program": "dft", "energy_above_hull_meV_per_atom": 0, "magnetic_order": "none"}, "notes_on_the_results": {"notes": ["The interpolation misses further points near the edges by about 16 meV, which is more than our check allows. So the figures are only a guide, and aren't counted as this crystal's values.", "The bands are r²SCAN's, corrected by a fit to HSE06's own levels at 96 k-points. Near the edges the fit misses a point that is left out of it by about 7 meV, on average.", "The bands have a gap of 0.04 eV, against a gap of 0.06 eV in r²SCAN with spin–orbit coupling. A narrow gap or an overlap can change much with the method, and these results with it.", "Within 0.3 eV of their bottom, the conduction bands have minima at a point near k = (0.34, 0.31, 0.49) (6 valleys) and at a point near k = (0.33, 0.31, 0.17) (12 valleys, 0.04 eV higher). Here k is in the reciprocal axes of the conventional cell. Valleys with a barrier of under 15 meV between them count as one.", "If the real crystal has a gap, even HSE06 may leave it too narrow or closed, since the structure was relaxed without one, which can move the bonds that set it.", "The undoped crystal's own electrons and holes change the coefficient by 10 μV/K or more up to 10¹⁸ per cm³ at 300 K, up to 10¹⁹ at 600 K and up to 10²⁰ at 900 K, and the second set's often at heavier doping and lower temperature too. Those values hang on the gap, and on giving electrons and holes the same relaxation time.", "The undoped values hang on the gap, and the coefficient above all on the assumption that electrons and holes have the same relaxation time. At 300 and 600 K the two sets disagree even in its sign, so the bands alone don't settle it.", "A null Seebeck coefficient at one doping is where the Fermi level would lie over 0.5 eV beyond the gap, which wasn't calculated.", "The values without an axis are for grains of all orientations side by side. It can conduct under 5% as well along c as it does at best, so the coefficient there is of little use, and a few carriers of the other sign can set it.", "The remaining notes are on the crystal's structure and ground state.", "The ground state's bands, in r²SCAN+rVV10, touch or overlap only slightly, and that functional can close a real gap."]}, "run_times": {"this_property": ["r²SCAN single point, 2 runs (2 atoms): 1 s (675 k-points) and 2 s (2,560 k-points) on 4 vCPUs.", "r²SCAN single point with band energies, 5 runs (2 atoms, 1,323 k-points): from 1 s (bands at 31 k-points) to 10 s (bands at 3,808 k-points) on 4 vCPUs, summing to 17 s.", "r²SCAN+SOC single point with band energies, 4 runs (2 atoms, 1,323 k-points): from 6 s (bands at 105 k-points) to 10 s (bands at 264 k-points) on 4 vCPUs, summing to 29 s.", "Gaussian-process model of a hybrid's correction to the bands, 3 runs: 1 s each on 4 vCPUs (Intel Xeon), summing to 3 s.", "HSE06+SOC single point with band energies, 2 runs (2 atoms, 392 k-points, light settings): 28 s (bands at 20 k-points) and 40 s (bands at 28 k-points) on 16 vCPUs (AMD EPYC).", "BoltzTraP2, band interpolation and Boltzmann transport (2 atoms, 2 bands, 438 irreducible k-points): 22 s on 4 vCPUs (Intel Xeon).", "BoltzTraP2, band interpolation and search for valleys (2 atoms, 2 bands, 438 irreducible k-points): 14 s on 4 vCPUs (Intel Xeon).", "Together these used 24 vCPU-minutes."]}}